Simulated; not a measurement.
{"formula": "RbMnThS3", "space_group": "Cmcm", "property": "electric field gradients and quadrupole couplings", "method": {"name": "r²SCAN+rVV10", "program": "dft", "known_error": "In our tests on 74 crystals, none a known magnet or with a U, 83 quadrupole couplings lay typically 10% from the measured ones, but small ones can be far off, and in four salts with nearly degenerate d orbitals Fe's Mössbauer splittings were mostly 1.6 to 3 times too large."}, "notes": ["The gradients are for atoms at rest. Vzz is the tensor's principal value of largest size. A coupling is the size of eQVzz/h, for the isotope's tabulated quadrupole moment Q (Stone, IAEA, INDC(NDS)-0833, 2021). A site's number counts its element's sites in the structure's order.", "Spin–orbit coupling is left out, which can move the gradients at and beside Th. In our tests it moved some heavy elements' by next to nothing, and Bi's in Bi₂Se₃ by over half.", "We haven't compared a gradient at Th with measurement, so the known error doesn't cover it.", "The gradients are those of the magnetic state, whose order, uneven filling of the orbitals or slight distortion can give a site a gradient or an asymmetry that the structure's symmetry forbids. Where it makes a site's atoms differ, the largest is given. An NQR line leaves out the hyperfine field of that order, which would split it.", "The remaining notes are on the crystal's structure and ground state.", "Without a U, r²SCAN+rVV10 can turn an insulating sulfide or selenide with moments into a metal, as r²SCAN did GaV₄S₈ in our tests, though most such metals had no gap in HSE06 either.", "r²SCAN+rVV10 can give a metal moments that are too large, or that the real one lacks, and can choose the wrong order."], "caution": "Some of these results are doubtful; see the notes after them.", "structure": {"cell": {"a": 4.136, "b": 14.32, "c": 10.715}, "sites": [["Rb", "4c", 0, 0.2616, 0.25], ["Mn", "4c", 0, 0.534, 0.25], ["Th", "4a", 0, 0, 0], ["S", "4c", 0, 0.9445, 0.25], ["S", "8f", 0, 0.3753, 0.5643]], "relaxed_in": "r²SCAN+rVV10", "starting_structure": "a calculated one from the Open Quantum Materials Database"}, "values": {"sites": {"Rb": {"Vzz_1e21_V_per_m2": 1.26, "asymmetry": 0.64, "isotope": "87Rb", "quadrupole_coupling_size_MHz": 4.08, "highest_NQR_line_MHz": 2.17}, "Mn": {"Vzz_1e21_V_per_m2": -5.46, "asymmetry": 0.94, "Vzz_axis": "along c", "isotope": "55Mn", "quadrupole_coupling_size_MHz": 43.6, "highest_NQR_line_MHz": 11.7}, "Th": {"Vzz_1e21_V_per_m2": 18.7, "asymmetry": 0.58, "isotope": "229Th", "quadrupole_coupling_size_MHz": 1409, "highest_NQR_line_MHz": 399}, "S1": {"Vzz_1e21_V_per_m2": 3.76, "asymmetry": 0.73, "isotope": "33S", "quadrupole_coupling_size_MHz": 6.3, "highest_NQR_line_MHz": 3.42}, "S2": {"Vzz_1e21_V_per_m2": 3.09, "asymmetry": 0.23, "isotope": "33S", "quadrupole_coupling_size_MHz": 5.19, "highest_NQR_line_MHz": 2.62}}}, "ground_state": {"method": "r²SCAN+rVV10", "program": "dft", "energy_above_hull_meV_per_atom": 63, "magnetic_order": "ferromagnetic", "kind_of_order_is_decided_in_this_method": false}, "notes_on_the_results": {"notes": ["By Löwdin's projections, Mn's d orbitals hold 5.61 electrons, and dxy + dx²−y² − (dxz + dyz)/2 − dz² is −0.19, with z along the axis of Vzz. These counts move charge from anions to cations, so they compare only between sites with like neighbours, and to about 0.03 electron. A positive imbalance makes Vzz more positive, but uneven p orbitals, which aren't counted, often outweigh it.", "At Rb, Th, S1 and S2, a coarser mesh of k-points may change the gradient by up to a quarter, or by 0.04 × 10²¹ V/m² where it is small.", "Where the asymmetry is near 1, Vzz's sign and axis say little.", "The remaining notes are on the crystal's structure and ground state.", "The magnetic order is undecided, since the lowest states are too close to rank with confidence."]}, "run_times": {"this_property": ["r²SCAN+rVV10 single point with electric field gradients, 2 runs (12 atoms, spin-polarised): 42 s (288 k-points) and 86 s (600 k-points) on 16 vCPUs (Intel Xeon).", "r²SCAN+rVV10 single point (12 atoms, 288 k-points, spin-polarised): 53 s on 16 vCPUs (Intel Xeon).", "Together these used 48 vCPU-minutes."]}}